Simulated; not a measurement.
{"formula": "ZnWO4", "space_group": "P2/c", "property": "the electronic and static permittivities, Born charges and optical vibrations at Γ", "method": {"name": "the dielectric response, starting from the crystal as relaxed in HSEsol", "program": "our DFT code", "run_in": "HSEsol", "as_run": ["Our DFT code calculated the response to a field and the vibrations at Γ by perturbation theory in HSEsol, for the relaxed crystal. The force constants come from a coarser k-mesh than usual, and are corrected by the change that r²SCAN shows between the two."], "by_quantity": ["birefringence: HSEsol, of the electrons alone, at long wavelengths; in size", "refractive index: HSEsol, of the electrons alone, at long wavelengths"], "in_general": "Perturbation theory gives the electronic permittivity and, except in most magnets, the Born charges. Where it can't take the ground state's functional, another stands in. Harmonic vibrations give the ions' part. Against measurements, r²SCAN's electronic permittivity was typically 5% off (HSE06's 2%), at worst 31% high or 66% low, and the top frequency 3%. Across 120 crystals, r²SCAN's static permittivity was typically 4% off below 20, and 21% above. Our DFT code gives the electrons' response and force constants. A repeat uses VASP. Our own scripts take slopes where runs give only forces or Berry phases, impose symmetry and sum rules, find the modes, and apply Gonze and Lee's formulas."}, "notes": ["Our DFT code calculated the response to a field and the vibrations at Γ by perturbation theory in HSEsol, for the relaxed crystal. The force constants come from a coarser k-mesh than usual, and are corrected by the change that r²SCAN shows between the two."], "values": {"electronic_permittivity": 4.55, "static_permittivity": 17.2, "refractive_index": 2.133, "birefringence": 0.135, "lowest_optical_vibration_at_Γ_in_cm⁻¹": 92, "highest_vibration_at_Γ_without_the_longitudinal_shift_in_cm⁻¹": 940, "highest_vibration_at_Γ_with_the_longitudinal_shift_in_cm⁻¹": 940}, "structure": {"cell": {"a": 4.649, "b": 5.678, "c": 4.875, "beta": 90.61}, "sites": [["Zn", "2e", 0, 0.1802, 0.25], ["W", "2f", 0.5, 0.6825, 0.25], ["O", "4g", 0.244, 0.1245, 0.5979], ["O", "4g", 0.2844, 0.3947, 0.0639]], "relaxed_in": "HSEsol", "starting_structure": "a measured one from the Crystallography Open Database"}, "notes_on_the_results": {"notes": ["Electronic permittivity ε∞, with the ions held: 4.33 along b, and from 4.41 to 4.91 in the plane of a and c, with a mean of 4.55. Well below the gap and above the vibrations, the mean gives a refractive index of 2.133, and the birefringence is 0.135.", "Born charges in e, as means over directions: Zn +2.89 (principal values +2.63, +2.65 and +3.38), W +6.24 (principal values +5.27, +5.92 and +7.54), O1 −2.20 (principal values −4.17, −1.41 and −1.02), O2 −2.36 (principal values −3.82, −2.24 and −1.03).", "Static permittivity, with the ions free and the cell held: 13.9 along b, and from 17.2 to 20.6 in the plane of a and c, with a mean of 17.2. Of the 12.7 that the ions add to the mean, 2.56 comes from the vibration at 248 cm⁻¹ (kinetic energy 83% O and 15% W), 2.12 from that at 144 cm⁻¹ (51% Zn, 38% O and 11% W) and 1.58 from that at 266 cm⁻¹ (86% O and 12% Zn). The polar vibrations' mean frequency, weighted by what each adds and taken over inverse squares, is 212 cm⁻¹.", "Optical vibrations at Γ, without the longitudinal shift, run from 92 to 940 cm⁻¹, and number 33. The lowest one's kinetic energy is 77% W and 17% Zn, and the highest one's 97% O. With the field that a long polar wave brings, the polar vibrations reach 937 cm⁻¹ at most, so the highest frequency is still the 940 of one that isn't polar."]}, "run_times": {"this_calculation": ["Our DFT code, HSEsol DFPT Γ-point phonons with their ground state (12 atoms, 36 k-points): 15 min on 16 vCPUs (Intel Xeon).", "Our DFT code, r²SCAN DFPT Γ-point phonons with their ground state, 2 runs (12 atoms): 93 s (36 k-points) and 3.5 min (72 k-points) on 16 vCPUs.", "Our DFT code, HSEsol single point (12 atoms, 24 k-points): 13 s on 16 vCPUs (AMD EPYC).", "Our DFT code, HSEsol DFPT permittivity and Born charges with their ground state (12 atoms, 24 k-points, 32-point k-mesh for the field's response in a reduced basis, 3×3×3 k-mesh for the exact exchange in that response): 19 min on 16 vCPUs (Intel Xeon).", "Together these used 10 vCPU-hours."]}}